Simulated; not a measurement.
{"material": "amorphous SiO₂/largely crystalline HfO₂ with an oxide layer of 75% Ge and 25% Sr", "family": "dipole layers between amorphous silica and largely crystalline hafnia", "design": {"dopant": "Ge", "codopant": "Sr", "share": 25}, "added_cations_1e14_per_cm2": {"Ge": 5.44, "Sr": 1.81}, "method": "Learned potentials made this structure. NEP89 quenched the two films, and PET-MAD relaxed them, and then, with every mass set to 25 u, melted the middle of the stack at 5000 K, held it at 3200 K for 4.5 ps, cooled it to 1400 K in 9 ps and then to 100 K, and relaxed it. r²SCAN at 500 eV (PAW, Γ point, dipole correction) then relaxed it for up to 12 steps, towards 0.12 eV/Å. Atoms tagged 0 stayed where the potentials put them, and those tagged 2 moved as one body. The undoped stacks' and crystalline oxides' values were calculated beforehand in the DFT code, with the same PAW files. A threshold shift is the vacuum step of a blank, which is the same stack with a layer of HfO₂, less this stack's.", "check_against_measurements": "This method missed its check: for six elements, differences between mean shifts were 0.32 V off, where 0.25 was allowed and predicting no change gives 0.44. That supports a large change's direction, and not its size. The other quantities are unchecked. No measured shift was compared for Ge. Measured with Sr alone, in other stacks: the most negative of five caps of unknown dose (Kirsch et al., Applied Physics Letters, 2008), whose shifts were 0.25 to 0.6 V in size (Sivasubramani et al., VLSI Symposium 2007).", "limits": "There is no silicon channel, gate metal or fixed charge, and the layer was put at the interface by hand. The potentials have no explicit long-range electrostatics. PET-MAD's energies favour large dipoles more than r²SCAN's do, so it probably exaggerates differences between layers. The slab's free faces can set its gap. The melt's height is fixed by an assumed volume for each oxide, which the added thickness mostly repeats.", "note": "This is one small glass. Its step scatters from glass to glass by 0.6 to 1.2 V, depending on the layer, so only the mean of many is a prediction. A state's shares are as the DFT code divides it among the atoms, and another division would give other shares.", "zero_of_the_shifts": "The blank only adds HfO₂ to HfO₂, which should shift nothing, yet its vacuum step lies 0.26 ± 0.05 V from that of the stack with no layer, for an unknown cause. So the zero of these shifts is unsure by about that much, and those from the blank were mostly more negative than the measured ones.", "threshold_shift_of_all_cells_V": {"mean": -0.5, "standard_error": 0.07, "cells": 128, "mean_from_the_stack_with_no_layer": -0.235}, "r2SCAN": {"vacuum_step_hafnia_less_silica_eV": -1.016, "slab_gap_eV": 3.84, "highest_filled_state_shares": {"O": 0.96, "Si": 0.0, "Hf": 0.02, "Ge": 0.02, "Sr": 0.0}, "lowest_empty_state_shares": {"O": 0.57, "Si": 0.1, "Hf": 0.02, "Ge": 0.29, "Sr": 0.01}, "threshold_shift_V": -0.664, "largest_force_left_eV_per_angstrom": 0.096, "dopants": {"Ge": {"effective_coordination_number": 4.26, "oxygen_bond_angstrom": 1.783, "share_of_its_oxygens_on_Si": 0.29, "share_of_its_oxygens_on_Hf": 0.62}, "Sr": {"effective_coordination_number": 6.08, "oxygen_bond_angstrom": 2.606, "share_of_its_oxygens_on_Si": 0.38, "share_of_its_oxygens_on_Hf": 0.92}}, "Si_O_Si_bridges": 40, "oxygens_on_one_Si": 16, "O_O_bonds": 0}, "structure_from_the_learned_potentials": {"cell_angstrom": [10.5, 10.5, 29.0], "elements": "O O Si O O Si O Si Si O O O Si O O O O O O O O O O Si O O O O O Si Si O Si Si O O O O Si O O O O Si Si O Si Si Si O O Si Si O Si O O O Si O O O Si O Si O O Si O O O Si O O Hf O O O Hf O Hf O O O O O O Hf O O Hf O O O O O Hf O Hf O Hf O Hf O Hf Hf O Hf Hf Hf O Hf O O Hf O O Hf O Hf O Hf O O O O O O O O Hf Hf O Hf O O O O Hf O Hf O O O O O Ge Sr Ge O O O Ge O Sr O O Ge O O O O O Ge O Ge", "tags": "1011100100000111101111000110011001011110001000101000001011010010000110101212212112111221121111211222112222122221212121221122122111121112222112121111111111111111111111", "positions_angstrom": [[6.559, 7.093, 11.144], [4.267, 9.809, 8.799], [10.046, 1.393, 14.366], [0.487, 2.88, 18.098], [0.214, 2.21, 13.094], [1.011, 0.326, 6.752], [6.202, 9.382, 6.879], [4.069, 10.113, 11.889], [4.406, 6.244, 7.221], [1.91, 1.123, 5.65], [3.037, 5.492, 7.611], [6.726, 3.792, 5.191], [10.164, 8.204, 6.639], [0.941, 6.297, 10.102], [7.414, 1.63, 11.429], [10.13, 10.338, 14.056], [9.111, 3.592, 11.301], [7.624, 4.59, 7.609], [2.292, 8.362, 9.895], [5.574, 10.345, 11.412], [0.192, 1.583, 15.913], [2.963, 0.092, 10.782], [8.337, 10.475, 7.869], [10.288, 6.881, 9.181], [7.386, 8.302, 8.918], [2.083, 4.02, 9.4], [3.979, 8.328, 11.919], [5.408, 3.419, 7.473], [9.9, 5.67, 8.175], [2.453, 7.609, 11.356], [7.1, 0.122, 11.895], [10.489, 1.35, 7.457], [3.357, 1.663, 6.177], [1.843, 5.054, 10.614], [8.288, 2.269, 6.537], [1.17, 4.205, 11.77], [3.027, 6.057, 11.193], [4.98, 5.749, 13.346], [7.76, 7.993, 10.447], [9.252, 4.658, 5.687], [2.946, 2.609, 7.458], [0.332, 9.541, 6.026], [6.94, 4.395, 14.56], [2.288, 4.052, 7.786], [7.985, 3.82, 6.219], [8.599, 2.178, 9.173], [7.946, 2.837, 10.48], [4.647, 9.438, 7.258], [2.743, 9.816, 9.332], [0.233, 6.815, 6.004], [1.908, 10.267, 7.976], [6.268, 4.406, 8.462], [8.918, 1.454, 7.776], [4.84, 5.424, 5.855], [1.429, 5.747, 16.448], [10.433, 8.205, 8.253], [1.419, 7.973, 12.492], [6.7, 3.793, 9.922], [7.622, 9.087, 7.532], [9.133, 7.16, 10.309], [4.16, 0.255, 6.405], [5.475, 5.844, 8.429], [10.305, 3.648, 12.44], [4.175, 7.852, 7.011], [10.364, 5.351, 6.642], [8.543, 8.26, 6.48], [1.026, 4.237, 6.785], [5.568, 5.232, 14.843], [8.647, 2.228, 14.519], [4.233, 2.712, 5.261], [3.884, 0.337, 13.283], [5.255, 3.833, 5.876], [8.512, 3.138, 19.438], [6.66, 0.883, 23.749], [9.424, 1.476, 18.302], [6.663, 4.383, 23.758], [1.409, 0.881, 23.749], [2.893, 2.665, 17.574], [2.704, 9.624, 23.38], [10.103, 8.462, 16.176], [9.424, 4.621, 18.383], [9.43, 2.631, 21.99], [7.873, 8.536, 18.292], [0.93, 4.278, 15.885], [5.433, 0.841, 20.158], [9.101, 7.883, 23.801], [6.708, 6.13, 21.797], [6.678, 2.462, 19.727], [8.665, 5.74, 16.542], [6.705, 9.633, 21.792], [1.584, 6.337, 19.671], [2.818, 1.123, 19.84], [7.978, 5.93, 19.063], [0.554, 5.931, 17.872], [6.709, 2.64, 21.795], [2.5, 2.102, 14.94], [0.465, 8.473, 14.335], [1.457, 6.127, 21.797], [2.707, 2.627, 23.383], [6.661, 7.884, 23.75], [6.607, 9.607, 19.591], [6.054, 8.322, 13.618], [7.956, 9.63, 23.375], [4.177, 9.626, 21.99], [0.043, 0.881, 22.275], [7.957, 2.629, 23.379], [5.459, 2.588, 18.09], [7.957, 6.13, 23.382], [2.705, 6.125, 23.384], [0.042, 7.88, 22.276], [3.85, 7.877, 23.807], [4.029, 0.792, 18.234], [3.855, 4.375, 23.809], [5.228, 9.657, 18.217], [5.291, 7.877, 22.279], [9.049, 7.919, 13.596], [4.179, 6.128, 21.996], [1.732, 2.79, 19.712], [1.408, 7.877, 23.752], [0.046, 4.38, 22.28], [5.714, 4.405, 20.154], [1.332, 9.684, 19.498], [9.101, 0.878, 23.8], [9.428, 9.631, 21.984], [2.899, 4.53, 19.475], [3.849, 0.872, 23.802], [1.459, 2.637, 21.796], [10.172, 10.018, 18.308], [2.615, 7.92, 19.196], [8.726, 3.245, 17.01], [8.797, 4.179, 15.151], [5.296, 4.38, 22.283], [5.849, 7.716, 20.18], [4.262, 4.376, 17.824], [7.505, 8.683, 15.871], [4.182, 2.63, 21.996], [1.455, 9.628, 21.793], [9.105, 4.378, 23.803], [5.291, 0.878, 22.277], [0.298, 7.875, 20.184], [7.217, 6.926, 17.09], [1.412, 4.38, 23.757], [0.246, 1.096, 20.092], [9.429, 6.13, 21.993], [4.746, 4.216, 15.807], [9.831, 4.68, 13.57], [7.69, 8.804, 14.116], [3.534, 8.231, 16.833], [5.444, 7.199, 12.485], [2.937, 5.729, 17.058], [7.342, 10.49, 13.515], [2.21, 9.491, 14.981], [1.532, 2.653, 16.355], [5.85, 6.596, 15.673], [6.517, 1.696, 15.61], [8.329, 0.509, 16.834], [2.424, 10.162, 17.861], [6.406, 6.044, 19.868], [7.963, 9.421, 11.211], [0.246, 4.506, 20.123], [7.829, 0.742, 19.428], [5.613, 6.002, 18.164], [4.394, 0.478, 16.086], [3.112, 0.464, 14.881], [1.378, 6.851, 15.317], [8.971, 9.383, 17.059]]}, "structure_after_r2SCAN": {"cell_angstrom": [10.5, 10.5, 29.0], "elements": "O O Si O O Si O Si Si O O O Si O O O O O O O O O O Si O O O O O Si Si O Si Si O O O O Si O O O O Si Si O Si Si Si O O Si Si O Si O O O Si O O O Si O Si O O Si O O O Si O O Hf O O O Hf O Hf O O O O O O Hf O O Hf O O O O O Hf O Hf O Hf O Hf O Hf Hf O Hf Hf Hf O Hf O O Hf O O Hf O Hf O Hf O O O O O O O O Hf Hf O Hf O O O O Hf O Hf O O O O O Ge Sr Ge O O O Ge O Sr O O Ge O O O O O Ge O Ge", "tags": "1011100100000111101111000110011001011110001000101000001011010010000110101212212112111221121111211222112222122221212121221122122111121112222112121111111111111111111111", "positions_angstrom": [[6.562, 7.173, 11.129], [4.267, 9.809, 8.799], [9.939, 1.586, 14.267], [0.375, 3.197, 17.904], [0.168, 2.359, 13.012], [1.011, 0.326, 6.752], [6.202, 9.382, 6.879], [4.048, 10.254, 11.818], [4.406, 6.244, 7.221], [1.91, 1.123, 5.65], [3.037, 5.492, 7.611], [6.726, 3.792, 5.191], [10.164, 8.204, 6.639], [0.969, 6.318, 10.057], [7.416, 1.741, 11.405], [9.979, 10.529, 13.96], [9.156, 3.71, 11.179], [7.624, 4.59, 7.609], [2.275, 8.41, 9.856], [5.545, 10.47, 11.3], [0.123, 1.815, 15.788], [2.922, 0.192, 10.717], [8.337, 10.475, 7.869], [10.288, 6.881, 9.181], [7.386, 8.302, 8.918], [2.127, 4.042, 9.407], [3.934, 8.472, 11.869], [5.408, 3.419, 7.473], [9.9, 5.67, 8.175], [2.431, 7.703, 11.327], [7.066, 0.232, 11.812], [10.489, 1.35, 7.457], [3.357, 1.663, 6.177], [1.901, 5.118, 10.595], [8.288, 2.269, 6.537], [1.218, 4.311, 11.769], [3.05, 6.167, 11.16], [4.858, 5.916, 13.24], [7.781, 8.051, 10.45], [9.252, 4.658, 5.687], [2.946, 2.609, 7.458], [0.332, 9.541, 6.026], [6.796, 4.523, 14.386], [2.288, 4.052, 7.786], [7.985, 3.82, 6.219], [8.599, 2.178, 9.173], [7.972, 2.912, 10.447], [4.647, 9.438, 7.258], [2.74, 9.852, 9.315], [0.233, 6.815, 6.004], [1.908, 10.267, 7.976], [6.268, 4.406, 8.462], [8.918, 1.454, 7.776], [4.84, 5.424, 5.855], [1.361, 6.012, 16.285], [10.433, 8.205, 8.253], [1.359, 8.088, 12.409], [6.702, 3.834, 9.918], [7.622, 9.087, 7.532], [9.153, 7.206, 10.321], [4.16, 0.255, 6.405], [5.475, 5.844, 8.429], [10.304, 3.8, 12.359], [4.175, 7.852, 7.011], [10.364, 5.351, 6.642], [8.543, 8.26, 6.48], [1.026, 4.237, 6.785], [5.468, 5.41, 14.718], [8.563, 2.454, 14.365], [4.233, 2.712, 5.261], [3.878, 0.554, 13.173], [5.255, 3.833, 5.876], [8.391, 3.448, 19.232], [6.517, 1.22, 23.537], [9.315, 1.77, 18.096], [6.52, 4.72, 23.547], [1.266, 1.218, 23.537], [2.779, 2.955, 17.426], [2.562, 9.961, 23.168], [10.007, 8.669, 16.054], [9.315, 4.904, 18.18], [9.288, 2.968, 21.778], [7.792, 8.827, 18.16], [0.877, 4.552, 15.698], [5.306, 1.16, 19.947], [8.959, 8.22, 23.589], [6.566, 6.467, 21.585], [6.567, 2.773, 19.527], [8.566, 5.976, 16.353], [6.562, 9.97, 21.58], [1.465, 6.649, 19.473], [2.682, 1.402, 19.662], [7.859, 6.223, 18.873], [0.452, 6.212, 17.674], [6.566, 2.977, 21.583], [2.417, 2.372, 14.776], [0.368, 8.686, 14.213], [1.314, 6.464, 21.585], [2.564, 2.964, 23.171], [6.518, 8.221, 23.538], [6.501, 9.919, 19.388], [5.981, 8.518, 13.5], [7.814, 9.967, 23.163], [4.034, 9.963, 21.778], [-0.1, 1.218, 22.063], [7.815, 2.966, 23.167], [5.348, 2.881, 17.901], [7.814, 6.467, 23.17], [2.563, 6.462, 23.172], [-0.101, 8.217, 22.064], [3.708, 8.214, 23.595], [3.926, 1.093, 18.065], [3.712, 4.712, 23.597], [5.136, 9.959, 18.016], [5.148, 8.214, 22.067], [8.962, 8.071, 13.481], [4.037, 6.465, 21.784], [1.604, 3.085, 19.523], [1.266, 8.214, 23.54], [-0.097, 4.718, 22.068], [5.566, 4.73, 19.921], [1.242, 9.992, 19.3], [8.959, 1.215, 23.588], [9.286, 9.968, 21.772], [2.768, 4.826, 19.328], [3.707, 1.209, 23.59], [1.317, 2.974, 21.584], [10.098, 10.319, 18.116], [2.513, 8.224, 19.017], [8.633, 3.494, 16.814], [8.664, 4.411, 14.974], [5.153, 4.717, 22.071], [5.713, 8.047, 19.978], [4.172, 4.676, 17.718], [7.404, 8.92, 15.753], [4.039, 2.967, 21.784], [1.312, 9.965, 21.581], [8.962, 4.715, 23.591], [5.148, 1.215, 22.065], [0.18, 8.196, 19.97], [7.149, 7.187, 16.932], [1.27, 4.717, 23.546], [0.105, 1.432, 19.888], [9.287, 6.467, 21.781], [4.612, 4.466, 15.699], [9.768, 4.864, 13.424], [7.617, 8.981, 14.012], [3.467, 8.514, 16.667], [5.394, 7.348, 12.41], [2.854, 6.015, 16.925], [7.266, 10.654, 13.43], [2.098, 9.766, 14.793], [1.447, 2.933, 16.183], [5.853, 6.777, 15.486], [6.42, 1.887, 15.413], [8.254, 0.757, 16.631], [2.333, 10.45, 17.665], [6.281, 6.377, 19.671], [7.938, 9.52, 11.153], [0.112, 4.834, 19.92], [7.703, 1.062, 19.201], [5.482, 6.345, 17.978], [4.28, 0.745, 15.933], [3.013, 0.73, 14.723], [1.335, 7.121, 15.162], [8.893, 9.64, 16.918]]}, "run_times": ["melt and quench of 2 cells with the learned potential PET-MAD, 64 runs (166 atoms): 2,012 to 7,295 s each on 4 vCPUs (AMD EPYC, Intel Xeon).", "r²SCAN relaxation, 128 runs (166 atoms): 103 to 1,021 s each on 16 vCPUs (AMD EPYC, Intel Xeon).", "HSE06 single point, 4 runs (166 atoms): 735 to 802 s each on 16 vCPUs (AMD EPYC, Intel Xeon)."]}